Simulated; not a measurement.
{"formula": "Ca2IrC", "space_group": "P4/mmm", "property": "plasma frequency and Fermi velocity", "method": {"name": "r²SCAN", "program": "The DFT code and BoltzTraP2 26.3.1", "known_error": "In our tests on 28 metals, its plasma frequencies missed the measured ones by 13% in the median and were mostly too high, most of all in the magnets Fe and FeSn, at 1.7 and 2.6 times the measured."}, "notes": ["BoltzTraP2 interpolated the bands from 195 irreducible k-points. The sums over the Fermi surface are at 300 K, without spin–orbit coupling. The plasma frequency is Drude's, unscreened. All electrons are taken to have one mean free path λ, which isn't calculated. Correlations that make electrons heavier are left out.", "These are the figures of the magnetic order that is given, and can change much with that order."], "caution": "The crystal's structure or ground state is in some doubt; see the notes after the results.", "values": {"plasma_frequency_eV": 4.17, "rms_fermi_velocity_1e5_m_per_s": 6.12, "resistivity_times_mean_free_path_1e-16_ohm_m2": 18.1, "lowest_plasma_frequency_eV": 2.08, "highest_plasma_frequency_eV": 6.59, "resistivity_times_mean_free_path_along_best_axis_1e-16_ohm_m2": 7.67, "resistivity_times_mean_free_path_along_worst_axis_1e-16_ohm_m2": 55.9, "spin_polarisation_of_current_percent": 12}, "structure": {"cell": {"a": 5.111, "c": 3.817}, "sites": [["Ca", "2e", 0, 0.5, 0.5], ["Ir", "1a", 0, 0, 0], ["C", "1b", 0, 0, 0.5]], "relaxed_in": "r²SCAN", "starting_structure": "a calculated one from the Alexandria database"}, "ground_state": {"method": "r²SCAN", "program": "dft", "energy_above_hull_meV_per_atom": 49, "magnetic_order": "ferromagnetic", "kind_of_order_is_decided_in_this_method": false}, "notes_on_the_results": {"notes": ["The plasma frequency is 2.08 eV in the ab plane and 6.59 along c, with a root mean square of 4.17.", "The resistivity times λ is 55.9 × 10⁻¹⁶ Ω m² in the ab plane and 7.67 along c, with a harmonic mean of 18.1.", "The mean plasma frequency is 3.11 eV for the majority spin and 2.77 eV for the minority spin, which add in squares. In these sums the two spins have 0.23 and 0.21 states per eV and atom, with root-mean-square velocities of 6.32 and 5.90 × 10⁵ m/s. With one relaxation time, the current's spin polarisation is 12%, in favour of the majority spin.", "The remaining notes are on the crystal's structure and ground state.", "The magnetic order is undecided, since no order with opposed spins was tried. DFT often gives a metal weak moments that the real one lacks, so this one's may not be real."]}, "run_times": {"this_property": ["r²SCAN single point with band energies, 3 runs (4 atoms, 1,944 k-points, spin-polarised): from 13 s (bands at 90 k-points) to 15 s (bands at 320 k-points) on 16 vCPUs (Intel Xeon), summing to 42 s.", "BoltzTraP2, band interpolation and Boltzmann transport, 2 runs (4 atoms, 6 bands): 7 s (90 irreducible k-points) and 9 s (195 irreducible k-points) on 4 vCPUs (AMD EPYC).", "Together these used 12 vCPU-minutes."]}}